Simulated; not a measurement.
{"formula": "LiIn(IO3)4", "space_group": "P-1", "property": "electronic permittivity and Born charges", "method": {"name": "HSE06 perturbation theory, with the ions held, on the structure from r²SCAN+rVV10", "program": "dft", "known_error": "In our tests of HSE06 on 19 crystals without moments, the electronic permittivity was typically 2% from the measured one, and at worst 35% too low."}, "notes": ["The indices and the reflectance, at normal incidence, hold well below the gap and above the vibrations, and the polarisability is by Clausius and Mossotti's relation. A single permittivity is a mean over directions, and the single index and the reflectance follow from the mean electronic permittivity. The principal indices are listed lowest first, and the birefringence is their spread.", "Tensors have x along a and y in the plane of a and b, and a Born tensor is that of the atom at its site's listed position, with a row for each direction of the field. An element's sites are numbered in the structure's order.", "The structure's stability wasn't tested in HSE06.", "The values leave out spin–orbit coupling.", "The remaining notes are on the crystal's structure and ground state.", "The gap in r²SCAN+rVV10 is typically 20 to 30% too narrow, by our tests."], "values": {"electronic_permittivity": 3.72, "refractive_index": 1.93, "principal_refractive_indices": [1.839, 1.917, 2.027], "birefringence": 0.188, "reflectance_below_the_gap": 0.101, "electronic_polarisability_Å3_per_formula_unit": 30.2, "electronic_permittivity_tensor": [[3.49, 0.01, -0.14], [0.01, 4.11, -0.01], [-0.14, -0.01, 3.56]], "born_charges_e": [{"site": "Li", "mean": 1.29, "tensor": [[1.22, 0.27, 0.15], [-0.16, 1.17, -0.23], [-0.14, 0.1, 1.49]]}, {"site": "In", "mean": 3.9, "tensor": [[3.74, -0.89, 0.2], [0.41, 3.47, 0.38], [-0.53, -0.26, 4.48]]}, {"site": "I1", "mean": 4.1, "tensor": [[3.09, -0.43, -0.98], [-0.49, 5.02, -0.58], [-0.26, -0.27, 4.18]]}, {"site": "I2", "mean": 4.14, "tensor": [[4.53, 0.75, 0.45], [0.36, 4.9, 0.62], [-0.07, 0.5, 2.97]]}, {"site": "O1", "mean": -1.76, "tensor": [[-0.96, 0, 0.32], [0.09, -1.53, 0.65], [-0.27, 0.42, -2.8]]}, {"site": "O2", "mean": -2.03, "tensor": [[-1.65, -0.68, -0.34], [-1.23, -2.73, 0.23], [-0.24, 0.43, -1.71]]}, {"site": "O3", "mean": -1.69, "tensor": [[-1.49, 0.53, 0.31], [1.16, -2.13, -0.19], [0.55, -0.26, -1.44]]}, {"site": "O4", "mean": -1.73, "tensor": [[-2.14, 0.31, 1.17], [0.3, -1.28, -0.45], [0.77, -0.29, -1.75]]}, {"site": "O5", "mean": -2.01, "tensor": [[-2.16, -1.05, -0.78], [-1.39, -2.4, -0.61], [-0.28, -0.03, -1.47]]}, {"site": "O6", "mean": -1.61, "tensor": [[-1.69, 0.88, -0.31], [1.07, -2.18, 0.25], [0.13, -0.42, -0.97]]}]}, "structure": {"cell": {"a": 4.829, "b": 6.463, "c": 8.531, "alpha": 85.91, "beta": 89.75, "gamma": 88.94}, "sites": [["Li", "1a", 0, 0, 0], ["In", "1c", 0, 0.5, 0], ["I", "2i", 0.013, 0.7988, 0.6577], ["I", "2i", 0.4913, 0.7227, 0.2625], ["O", "2i", 0.1436, 0.7661, 0.8626], ["O", "2i", 0.2097, 0.0327, 0.6043], ["O", "2i", 0.2441, 0.6144, 0.5727], ["O", "2i", 0.2536, 0.2665, 0.8962], ["O", "2i", 0.2827, 0.5123, 0.1913], ["O", "2i", 0.2788, 0.9384, 0.1878]], "relaxed_in": "r²SCAN+rVV10", "starting_structure": "a calculated one from the Materials Project"}, "ground_state": {"method": "r²SCAN+rVV10", "program": "dft", "energy_above_hull_meV_per_atom": 0, "magnetic_order": "none"}, "notes_on_the_results": {"notes": ["Light that passes straight through the layers has indices of 1.868 and 2.027, which differ by 0.159."]}, "run_times": {"this_property": ["HSE06 single point (18 atoms, 12 k-points): 11 s on 16 vCPUs (AMD EPYC).", "HSE06 DFPT permittivity and Born charges with their ground state (18 atoms, 12 k-points, further k-points of its own for the field's response): 79 s on 16 vCPUs (AMD EPYC).", "Together these used 24 vCPU-minutes."]}}